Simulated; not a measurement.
{"formula": "Ti4RhC2Se", "space_group": "P-6m2", "property": "electric field gradients and quadrupole couplings", "method": {"name": "r²SCAN", "program": "dft", "known_error": "In our tests on 74 crystals, 83 quadrupole couplings of various elements lay typically 10% from the measured ones, and within 25% four times in five, though small ones can be far off."}, "notes": ["The gradients are for atoms at rest. Vzz is the tensor's principal value of largest size. A coupling is the size of eQVzz/h, for the isotope's tabulated quadrupole moment Q (Stone, IAEA, INDC(NDS)-0833, 2021). A site's number counts its element's sites in the structure's order."], "caution": "Some of these results are doubtful; see the notes after them.", "values": {"sites": {"Ti1": {"Vzz_1e21_V_per_m2": 1.18, "asymmetry": 0.0, "Vzz_axis": "along c", "isotope": "49Ti", "quadrupole_coupling_size_MHz": 7.07, "highest_NQR_line_MHz": 1.51}, "Ti2": {"Vzz_1e21_V_per_m2": -0.33, "asymmetry": 0.0, "Vzz_axis": "along c", "isotope": "49Ti", "quadrupole_coupling_size_MHz": 1.97, "highest_NQR_line_MHz": 0.422}, "Rh": {"Vzz_1e21_V_per_m2": 15.5, "asymmetry": 0.0}, "C": {"Vzz_1e21_V_per_m2": 0.24, "asymmetry": 0.0}, "Se": {"Vzz_1e21_V_per_m2": 6.7, "asymmetry": 0.0}}}, "structure": {"cell": {"a": 3.14, "c": 12.207}, "sites": [["Ti", "2g", 0, 0, 0.3488], ["Ti", "2h", "1/3", "2/3", 0.1607], ["Rh", "1a", 0, 0, 0], ["C", "2i", "2/3", "1/3", 0.2553], ["Se", "1d", "1/3", "2/3", 0.5]], "relaxed_in": "r²SCAN", "starting_structure": "a calculated one from the Open Quantum Materials Database"}, "ground_state": {"method": "r²SCAN", "program": "dft", "energy_above_hull_meV_per_atom": 106, "magnetic_order": "none"}, "notes_on_the_results": {"notes": ["At Ti2, a coarser mesh of k-points changes the gradient by 7%.", "At Rh, C and Se, a coarser mesh of k-points may change the gradient by up to a quarter, or by 0.04 × 10²¹ V/m² where it is small."]}, "run_times": {"this_property": ["r²SCAN single point with electric field gradients (8 atoms, 4,732 k-points): 11 s on 16 vCPUs (AMD EPYC).", "r²SCAN single point with electric field gradients (8 atoms, 2,400 k-points): 81 s on 4 vCPUs (Intel Xeon).", "Together these used 8.3 vCPU-minutes."]}}